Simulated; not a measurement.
{"formula": "PtAgAu2", "space_group": "Cm", "property": "relaxed structure and formation energy", "method": {"name": "r²SCAN", "program": "dft", "known_error": "On alloys and other crystals with few anions or none in our tests, it missed measured formation enthalpies by 0.05 eV per atom and volumes by 1.5% on average. Its competing phases and elements may have used any of our builds. Put on one zero, their energies agreed within 0.13 meV per atom in nine of ten, but about one magnetic run in fifty ended in another state."}, "notes": ["A learned potential took the relaxation's first steps, and DFT finished it. No distortion of lower symmetry was looked for, except any that an order of spins or orbitals brings, so the crystal may be unstable against one.", "The values with spin–orbit coupling rest on a further run, with no atom moved. All the others leave it out.", "The hull is built from a list of measured and predicted phases of these elements, in the same method. Most of those were relaxed by a learned potential and then loosely by DFT, which in a few left the potential's cell as it was.", "In our tests the cohesive energies of 22 transition metals missed by 0.4 eV per atom on average, and a compound carries its elements' errors in proportion.", "The states at the Fermi level are averaged over about 0.1 eV.", "A label such as Au1 counts that element's sites, in the structure's order.", "The formation energy is relative to fcc Pt, fcc Ag and fcc Au."], "values": {"formation_energy_eV_per_atom": -0.029, "energy_above_hull_meV_per_atom": 24, "cohesive_energy_eV_per_atom": 3.88, "band_gap_eV": 0.0, "states_at_fermi_level_per_eV_per_atom": 0.34, "unenhanced_sommerfeld_coefficient_mJ_per_K2_per_mol_of_atoms": 0.81, "density_g_per_cm3": 17.24, "volume_Å3_per_atom": 16.78, "magnetic_order": "none", "formation_energy_with_spin_orbit_eV_per_atom": -0.025, "band_gap_with_spin_orbit_eV": 0.0, "states_at_fermi_level_with_spin_orbit_per_eV_per_atom": 0.38, "dimensions_of_bonding": 3, "is_polar": true, "nearest_neighbours_Å": {"Ag–Au": 2.84, "Pt–Au": 2.84}, "neighbours": {"Pt": "7 Au (2 at 2.84, 4 at 2.86 and 1 at 2.89 Å), 2 Pt at 2.87 Å and 3 Ag (2 at 2.87 and 1 at 2.91 Å) [cuboctahedron]", "Ag": "7 Au at 2.84 to 2.90 Å, 2 Ag at 2.87 Å and 3 Pt (2 at 2.87 and 1 at 2.91 Å) [cuboctahedron]", "Au1": "3 Ag (1 at 2.85 and 2 at 2.90 Å), 4 Pt at 2.86 Å and 5 Au (2 at 2.87, 1 at 2.89 and 2 at 2.92 Å) [cuboctahedron]", "Au2": "4 Ag (2 at 2.84 and 2 at 2.88 Å), 3 Pt (2 at 2.84 and 1 at 2.89 Å) and 5 Au (2 at 2.87, 1 at 2.89 and 2 at 2.92 Å) [cuboctahedron]"}, "lowest_mixture_of_other_formulas": [{"formula": "AgAu3", "space_group": "Pm-3m", "share_of_atoms": 0.667, "formation_energy_eV_per_atom": -0.06, "structure_is_from": "the Materials Project"}, {"formula": "PtAg", "space_group": "R-3m", "share_of_atoms": 0.167, "formation_energy_eV_per_atom": -0.082, "structure_is_from": "the Materials Project"}, {"formula": "Pt", "share_of_atoms": 0.167}], "energy_above_that_mixture_meV_per_atom": 24}, "structure": {"cell": {"a": 9.598, "b": 2.871, "c": 4.946, "beta": 100.06}, "sites": [["Pt", "2a", 0, 0, 0], ["Ag", "2a", 0.2517, 0, 0.7472], ["Au", "2a", 0.4984, 0, 0.4999], ["Au", "2a", 0.746, 0, 0.2399]], "relaxed_in": "r²SCAN", "before_relaxation": {"source": "a calculated one from the Alexandria database", "space_group": "Cm", "cell": {"a": 9.614, "b": 2.88, "c": 5.053, "beta": 99.42}, "sites": [["Pt", "2a", 0, 0, 0], ["Ag", "2a", 0.2516, 0, 0.7489], ["Au", "2a", 0.4983, 0, 0.5001], ["Au", "2a", 0.7458, 0, 0.2405]]}}, "notes_on_the_results": {"notes": ["Another structure of this formula, one built by analogy with a form of PdAgAu₂, in space group Fm-3m, lies 34 meV per atom above the crystal.", "No lower state came from starting with parallel spins."]}, "run_times": {"relaxation_and_ground_state": ["The learned potential PET-MAD, first guess at the structure, which DFT may not use (4 atoms): 9 s on 4 vCPUs (AMD EPYC).", "r²SCAN single point, 4 runs (4 atoms): from 16 s (432 k-points, light settings) to 36 s (432 k-points, spin-polarised, light settings) on 4 vCPUs (Intel Xeon), summing to 1.8 min.", "r²SCAN relaxation, 2 runs (4 atoms): 19 s (588 k-points, 8 steps) and 83 s (3,430 k-points, 7 steps) on 16 vCPUs (Intel Xeon).", "r²SCAN single point with band energies (4 atoms, 640 k-points, bands at 881 k-points): 14 s on 16 vCPUs (Intel Xeon).", "r²SCAN single point with density of states (4 atoms, 2,000 k-points): 22 s on 16 vCPUs (Intel Xeon).", "r²SCAN+SOC single point with density of states (4 atoms, 2,000 k-points): 61 s on 16 vCPUs (Intel Xeon).", "Together these used 61 vCPU-minutes."]}}